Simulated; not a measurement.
{"formula": "SiO2", "space_group": "P4_32_12", "property": "thermal expansion", "method": {"name": "harmonic phonons by finite displacements in r²SCAN", "program": "Our DFT code for the forces and phonopy 4.13 for the interpolation, with our own scripts for the force constants and sums", "known_error": "In our tests of r²SCAN, 11 of 136 crystals with a measured structure had an imaginary mode, and in 7 crystals whose lowest mode was at 20i to 73i cm⁻¹, VASP's lay within 9 cm⁻¹ of it."}, "notes": ["The remaining notes are on the crystal's structure and ground state.", "A real form can lie above another if it is made at high pressure or temperature. DFT can also misrank two forms, as r²SCAN puts rutile above anatase, and hcp Co above bcc.", "The gap in r²SCAN is typically 20 to 30% too narrow, by our tests."], "caution": "Some of these results are doubtful; see the notes after them.", "structure": {"cell": {"a": 7.528, "c": 8.642}, "sites": [["Si", "4a", 0.085, 0.085, 0], ["Si", "8b", 0.1194, 0.675, 0.9991], ["O", "8b", 0.0577, 0.3752, 0.4042], ["O", "8b", 0.1191, 0.8835, 0.4522], ["O", "8b", 0.136, 0.2058, 0.147]], "relaxed_in": "r²SCAN", "starting_structure": "a measured one from the Crystallography Open Database"}, "values": {"mean_linear_expansion_at_300_K_1e-6_per_K": null}, "ground_state": {"method": "r²SCAN", "program": "our DFT code", "energy_above_hull_meV_per_atom": 11, "magnetic_order": "none"}, "notes_on_the_results": {"notes": ["No expansion was calculated, since the quasi-harmonic approximation needs every phonon to be real.", "There are imaginary modes at 5 of the 6 wavevectors that were calculated. The lowest calculated mode is 41i cm⁻¹ at X. It has 88% of its kinetic energy on O and 12% on Si. O moves furthest. So the crystal would distort at 0 K, unless zero-point motion prevents it. Heat can make such a structure stable, which harmonic phonons can't show.", "The remaining notes are on the crystal's structure and ground state.", "The crystal lies 11 meV per atom above another structure of this formula, a measured one (COD 9005017) in space group P3_221."]}, "run_times": {"this_property": ["Our DFT code, r²SCAN single point (36 atoms, 32 k-points): 23 s on 4 vCPUs (AMD EPYC).", "Our DFT code, r²SCAN single point, 124 runs: from 7 s (36 atoms, 32 k-points) to 25 s (72 atoms, 16 k-points) on 16 vCPUs (AMD EPYC), summing to 37 min.", "Our DFT code, r²SCAN DFPT permittivity and Born charges with their ground state (36 atoms, 3×3×3 k-mesh, 3×3×3 k-mesh for the density and further k-points of its own for the field's response): 17 s on 16 vCPUs (AMD EPYC).", "phonopy, phonon spectrum and thermal properties from given force constants (36 atoms): 6 s on 4 vCPUs (AMD EPYC).", "phonopy, phonon density of states from given force constants (36 atoms): 2 s on 4 vCPUs (AMD EPYC).", "Together these used 9.9 vCPU-hours."]}}